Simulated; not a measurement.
{"material": "amorphous SiO₂/largely crystalline HfO₂ with an oxide layer of 75% Dy and 25% Gd", "family": "dipole layers between amorphous silica and largely crystalline hafnia", "design": {"dopant": "Gd", "codopant": "Dy", "share": 75}, "added_cations_1e14_per_cm2": {"Dy": 5.44, "Gd": 1.81}, "method": "Learned potentials made this structure. NEP89 quenched the two films, and PET-MAD relaxed them, and then, with every mass set to 25 u, melted the middle of the stack at 5000 K, held it at 3200 K for 4.5 ps, cooled it to 1400 K in 9 ps and then to 100 K, and relaxed it. r²SCAN in VASP at 420 eV (PAW, Γ point, dipole correction) then relaxed it for up to 12 steps, towards 0.12 eV/Å. Atoms tagged 0 stayed where the potentials put them, and those tagged 2 moved as one body. A threshold shift is the vacuum step of a blank, which is the same stack with a layer of HfO₂, less this stack's. The learned potential is poor for open 4f shells, so it melted Y in place of Dy, and only the DFT relaxation tells the two apart. There Dy is trivalent, with its 4f electrons held in the core, so their levels are left out of the gap. The learned potential is poor for open 4f shells, so it melted Y in place of Gd, and only the DFT relaxation tells the two apart. There Gd is trivalent, with its 4f electrons held in the core, so their levels are left out of the gap. Our DFT code has no PAW file of Eu, Gd or Yb with 4f in the core, so VASP calculated these cells. The undoped ones are our DFT code's.", "check_against_measurements": "This method missed its check: for six elements, differences between mean shifts were 0.32 V off, where 0.25 was allowed and predicting no change gives 0.44. That supports a large change's direction, and not its size. The other quantities are unchecked. Measured with Dy alone, in other stacks: about −0.25 V from a 1 nm cap, of which an unknown share reached the interface (Van Elshocht et al., Journal of Vacuum Science and Technology B 27, 209, 2009). Measured with Gd alone, in other stacks: about −0.35 V from a cap of unknown dose, though +0.11 V without the gate's silicon overlayer (Caraveo-Frescas et al., Applied Physics Letters, 2012).", "limits": "There is no silicon channel, gate metal or fixed charge, and the layer was put at the interface by hand. The potentials have no explicit long-range electrostatics. PET-MAD's energies favour large dipoles more than r²SCAN's do, so it probably exaggerates differences between layers. The slab's free faces can set its gap. The melt's height is fixed by an assumed volume for each oxide, which the added thickness mostly repeats.", "note": "This is one small glass. Its step scatters from glass to glass by 0.6 to 1.2 V, depending on the layer, so only the mean of many is a prediction. A state's shares are of its weight inside VASP's PAW spheres, and another division would give other shares.", "caution": "Some of these results are doubtful; see the notes after them.", "zero_of_the_shifts": "The blank only adds HfO₂ to HfO₂, which should shift nothing, yet its vacuum step lies 0.26 ± 0.05 V from that of the stack with no layer, for an unknown cause. So the zero of these shifts is unsure by about that much, and those from the blank were mostly more negative than the measured ones.", "threshold_shift_of_all_cells_V": {"mean": -0.451, "standard_error": 0.075, "cells": 128, "mean_from_the_stack_with_no_layer": -0.186}, "r2SCAN": {"vacuum_step_hafnia_less_silica_eV": -2.295, "slab_gap_eV": 3.72, "highest_filled_state_shares": {"O": 0.95, "Si": 0.0, "Hf": 0.0, "Dy": 0.04, "Gd": 0.0}, "lowest_empty_state_shares": {"O": 0.15, "Si": 0.0, "Hf": 0.84, "Dy": 0.01, "Gd": 0.0}, "threshold_shift_V": 0.867, "largest_force_left_eV_per_angstrom": 0.224, "dopants": {"Dy": {"effective_coordination_number": 5.07, "oxygen_bond_angstrom": 2.231, "share_of_its_oxygens_on_Si": 0.46, "share_of_its_oxygens_on_Hf": 0.58}, "Gd": {"effective_coordination_number": 6.03, "oxygen_bond_angstrom": 2.321, "share_of_its_oxygens_on_Si": 0.67, "share_of_its_oxygens_on_Hf": 0.4}}, "Si_O_Si_bridges": 41, "oxygens_on_one_Si": 14, "O_O_bonds": 0}, "structure_from_the_learned_potentials": {"cell_angstrom": [10.5, 10.5, 29.0], "elements": "O Si Si Si O O O Si O O O Si Si O Si O Si Si Si O Si O O Si O O O Si Si O O O O O Si O O Si O O Si O O O O Si O O Si O O O O Si O Si O O O Si Si O O Si O O O O O O O O O O O O O O O Hf O O O Hf O O O Hf O O Hf O Hf O O O O Hf O O O Hf O O Hf O O Hf Hf Hf O O O Hf O Hf O O O O O Hf Hf Hf Hf O O O Hf Hf O O Hf O O O Hf Hf Hf O Hf O O O Dy O Dy O O O O Gd Dy O Dy O Gd O O O Dy O O Dy", "tags": "00111100000110111001000110100110001110100111110011010100111110001101111012212111111212121221211121122221122121122121221212122111122212221121222111111111111111111111", "positions_angstrom": [[3.377, 3.662, 5.781], [4.443, 4.417, 6.765], [7.231, 6.682, 8.907], [2.164, 2.029, 14.066], [0.124, 6.863, 14.153], [1.94, 6.784, 11.639], [4.053, 10.207, 8.23], [3.452, 9.07, 7.227], [10.32, 10.194, 5.595], [0.429, 7.787, 6.878], [9.6, 4.135, 7.093], [3.692, 9.534, 11.881], [5.159, 0.143, 9.303], [0.727, 4.237, 5.138], [6.723, 1.15, 15.646], [5.212, 1.722, 9.049], [1.118, 8.095, 11.141], [1.226, 7.245, 8.226], [0.24, 4.218, 8.211], [2.955, 3.467, 14.167], [5.361, 7.169, 6.71], [0.87, 9.965, 8.05], [9.397, 2.346, 5.104], [9.623, 6.986, 12.881], [0.766, 1.353, 9.952], [4.699, 8.564, 6.323], [8.652, 3.301, 11.934], [9.644, 3.925, 5.506], [10.428, 0.563, 8.725], [2.134, 9.34, 11.413], [9.165, 10.363, 9.465], [4.219, 6.012, 6.642], [7.773, 5.666, 7.737], [6.551, 6.678, 5.718], [1.677, 2.155, 11.07], [5.514, 3.623, 10.584], [9.987, 4.016, 9.637], [0.819, 9.331, 6.55], [2.916, 1.226, 15.262], [2.749, 7.837, 8.065], [1.814, 3.294, 5.984], [8.211, 7.901, 9.318], [2.072, 1.45, 12.514], [4.063, 10.144, 13.29], [6.141, 5.184, 12.708], [3.455, 6.606, 12.182], [6.019, 4.172, 6.372], [0.948, 5.666, 8.323], [7.893, 9.417, 9.925], [6.613, 10.014, 9.083], [9.992, 1.498, 7.472], [10.231, 8.192, 11.965], [1.41, 1.772, 5.574], [4.421, 3.015, 9.564], [2.364, 9.515, 6.099], [7.235, 5.285, 6.228], [9.362, 4.354, 15.013], [3.021, 2.65, 10.319], [0.697, 7.87, 9.616], [9.874, 4.064, 11.268], [5.702, 5.105, 11.185], [4.112, 3.984, 8.29], [5.928, 7.349, 8.237], [10.37, 1.303, 5.89], [6.778, 5.893, 10.244], [0.86, 3.467, 11.687], [1.483, 3.366, 7.582], [7.474, 9.354, 11.467], [4.535, 10.302, 10.755], [9.907, 5.519, 12.092], [4.337, 7.996, 12.061], [8.346, 4.826, 5.111], [8.118, 7.127, 13.358], [3.445, 5.307, 22.078], [10.444, 0.056, 22.075], [8.577, 1.516, 20.064], [6.943, 7.834, 21.888], [5.191, 3.977, 19.95], [6.456, 2.622, 14.969], [3.499, 7.94, 19.72], [4.989, 5.201, 16.276], [1.551, 1.36, 20.252], [3.613, 6.695, 18.045], [10.445, 3.833, 23.464], [3.586, 3.975, 17.996], [8.693, 2.539, 23.836], [8.73, 6.693, 20.252], [1.694, 1.169, 22.358], [5.406, 1.445, 20.099], [5.193, 7.791, 23.844], [3.445, 3.831, 23.461], [5.084, 7.924, 15.002], [5.196, 1.168, 22.358], [10.286, 6.643, 18.128], [1.74, 6.653, 20.13], [3.493, 9.44, 18.142], [3.443, 2.58, 21.875], [8.926, 10.141, 17.762], [1.79, 9.177, 20.116], [1.698, 4.979, 23.895], [3.444, 0.053, 22.072], [8.694, 6.425, 22.375], [1.693, 2.539, 23.829], [0.028, 1.257, 18.068], [3.679, 6.68, 15.611], [8.694, 10.236, 23.892], [10.445, 5.309, 22.083], [6.997, 8.135, 19.723], [10.443, 9.088, 23.471], [1.768, 0.086, 18.691], [3.218, 6.116, 13.708], [5.194, 2.538, 23.83], [10.437, 2.584, 21.877], [8.655, 5.403, 18.659], [5.195, 4.978, 23.894], [0.058, 7.977, 19.748], [10.435, 7.835, 21.889], [8.692, 7.792, 23.85], [8.735, 4.05, 20.158], [6.943, 2.582, 21.876], [2.472, 8.354, 15.754], [8.694, 1.172, 22.361], [7.02, 2.913, 19.868], [5.196, 6.42, 22.372], [6.946, 3.831, 23.463], [8.849, 9.112, 19.61], [6.998, 6.669, 18.302], [1.746, 5.646, 16.049], [5.105, 0.112, 18.616], [3.444, 9.087, 23.467], [6.946, 5.307, 22.08], [1.695, 10.234, 23.889], [10.357, 2.67, 19.719], [5.193, 10.234, 23.89], [1.692, 7.792, 23.842], [8.696, 4.98, 23.896], [5.262, 5.368, 18.38], [3.42, 2.881, 19.745], [6.944, 9.086, 23.47], [1.629, 3.808, 19.831], [1.694, 6.421, 22.372], [6.945, 0.054, 22.075], [3.442, 7.832, 21.887], [5.192, 9.147, 20.037], [4.316, 3.102, 15.916], [6.536, 10.377, 14.704], [9.812, 2.689, 16.243], [0.679, 2.436, 14.604], [7.058, 4.079, 18.169], [10.141, 3.967, 18.028], [6.894, 9.716, 18.223], [4.088, 9.853, 15.371], [6.554, 8.628, 13.287], [4.164, 5.648, 11.116], [0.382, 7.778, 16.122], [5.42, 1.055, 16.713], [1.029, 4.82, 14.097], [9.102, 9.045, 16.236], [3.365, 1.395, 18.4], [5.165, 6.641, 20.165], [7.666, 4.115, 13.662], [8.12, 1.24, 16.53], [0.412, 9.195, 18.03], [1.701, 5.307, 18.247]]}, "structure_after_r2SCAN": {"cell_angstrom": [10.5, 10.5, 29.0], "elements": "O Si Si Si O O O Si O O O Si Si O Si O Si Si Si O Si O O Si O O O Si Si O O O O O Si O O Si O O Si O O O O Si O O Si O O O O Si O Si O O O Si Si O O Si O O O O O O O O O O O O O O O Hf O O O Hf O O O Hf O O Hf O Hf O O O O Hf O O O Hf O O Hf O O Hf Hf Hf O O O Hf O Hf O O O O O Hf Hf Hf Hf O O O Hf Hf O O Hf O O O Hf Hf Hf O Hf O O O Dy O Dy O O O O Gd Dy O Dy O Gd O O O Dy O O Dy", "tags": "00111100000110111001000110100110001110100111110011010100111110001101111012212111111212121221211121122221122121122121221212122111122212221121222111111111111111111111", "positions_angstrom": [[3.377, 3.662, 5.781], [4.443, 4.417, 6.765], [7.27, 6.707, 8.86], [2.536, 1.85, 13.912], [0.511, 6.687, 13.946], [2.156, 6.819, 11.467], [4.053, 10.207, 8.23], [3.452, 9.07, 7.227], [10.32, 10.194, 5.595], [0.429, 7.787, 6.878], [9.6, 4.135, 7.093], [3.923, 9.527, 11.717], [5.267, 0.175, 9.161], [0.727, 4.237, 5.138], [7.211, 0.937, 15.327], [5.324, 1.744, 8.862], [1.297, 8.137, 11.054], [1.226, 7.245, 8.226], [0.24, 4.218, 8.211], [3.445, 3.219, 13.893], [5.361, 7.169, 6.71], [0.87, 9.965, 8.05], [9.397, 2.346, 5.104], [9.956, 6.885, 12.742], [0.829, 1.308, 9.924], [4.699, 8.564, 6.323], [8.806, 3.491, 12.06], [9.644, 3.925, 5.506], [10.428, 0.563, 8.725], [2.369, 9.345, 11.219], [9.186, 10.4, 9.48], [4.219, 6.012, 6.642], [7.773, 5.666, 7.737], [6.551, 6.678, 5.718], [1.814, 2.057, 10.988], [5.666, 3.558, 10.507], [10.022, 3.9, 9.619], [0.819, 9.331, 6.55], [3.202, 1.056, 15.174], [2.749, 7.837, 8.065], [1.814, 3.294, 5.984], [8.291, 7.92, 9.145], [2.255, 1.301, 12.384], [4.225, 10.105, 13.15], [6.234, 5.203, 12.62], [3.682, 6.597, 11.932], [6.019, 4.172, 6.372], [0.948, 5.666, 8.323], [7.94, 9.403, 9.769], [6.696, 10.011, 8.897], [9.992, 1.498, 7.472], [10.474, 8.241, 11.997], [1.41, 1.772, 5.574], [4.534, 2.989, 9.494], [2.364, 9.515, 6.099], [7.235, 5.285, 6.228], [9.693, 4.382, 14.98], [3.162, 2.56, 10.261], [0.69, 7.89, 9.601], [10.033, 4.053, 11.23], [5.862, 5.05, 11.08], [4.112, 3.984, 8.29], [5.928, 7.349, 8.237], [10.37, 1.303, 5.89], [6.949, 5.905, 10.223], [1.006, 3.371, 11.625], [1.483, 3.366, 7.582], [7.558, 9.256, 11.304], [4.767, 10.376, 10.664], [10.278, 5.575, 11.791], [4.564, 7.983, 11.854], [8.346, 4.826, 5.111], [8.441, 6.838, 13.256], [4.062, 5.02, 21.628], [11.061, -0.231, 21.625], [9.183, 1.236, 19.621], [7.561, 7.547, 21.438], [5.852, 3.721, 19.501], [6.954, 2.448, 14.729], [4.097, 7.681, 19.293], [5.602, 4.968, 15.846], [2.115, 1.054, 19.839], [4.232, 6.435, 17.631], [11.062, 3.546, 23.014], [4.209, 3.739, 17.61], [9.31, 2.252, 23.386], [9.322, 6.411, 19.831], [2.311, 0.883, 21.908], [6.005, 1.198, 19.71], [5.81, 7.505, 23.394], [4.062, 3.545, 23.011], [5.508, 7.727, 14.742], [5.813, 0.882, 21.908], [10.89, 6.397, 17.772], [2.35, 6.392, 19.717], [4.095, 9.187, 17.742], [4.06, 2.294, 21.425], [9.486, 9.93, 17.424], [2.404, 8.905, 19.675], [2.315, 4.692, 23.445], [4.061, -0.233, 21.622], [9.311, 6.138, 21.925], [2.311, 2.252, 23.379], [0.592, 1.029, 17.682], [4.149, 6.442, 15.315], [9.312, 9.949, 23.442], [11.062, 5.022, 21.633], [7.586, 7.86, 19.301], [11.06, 8.802, 23.021], [2.346, -0.155, 18.271], [3.524, 5.995, 13.428], [5.811, 2.251, 23.38], [11.054, 2.298, 21.427], [9.27, 5.144, 18.239], [5.812, 4.691, 23.444], [0.652, 7.737, 19.344], [11.052, 7.549, 21.439], [9.309, 7.506, 23.4], [9.329, 3.777, 19.738], [7.56, 2.295, 21.426], [2.952, 8.094, 15.516], [9.311, 0.885, 21.911], [7.659, 2.65, 19.433], [5.814, 6.134, 21.922], [7.563, 3.544, 23.013], [9.424, 8.829, 19.232], [7.61, 6.407, 17.876], [2.3, 5.413, 15.743], [5.694, -0.158, 18.268], [4.061, 8.8, 23.017], [7.563, 5.02, 21.63], [2.313, 9.948, 23.439], [10.989, 2.4, 19.301], [5.81, 9.947, 23.44], [2.309, 7.506, 23.392], [9.313, 4.693, 23.446], [5.895, 5.118, 17.945], [4.084, 2.628, 19.334], [7.562, 8.8, 23.02], [2.274, 3.494, 19.442], [2.312, 6.135, 21.922], [7.562, -0.233, 21.625], [4.059, 7.545, 21.437], [5.775, 8.865, 19.654], [4.816, 2.862, 15.584], [6.954, 10.176, 14.388], [10.141, 2.577, 15.928], [1.091, 2.42, 14.422], [7.709, 3.806, 17.722], [10.786, 3.738, 17.694], [7.466, 9.456, 17.873], [4.487, 9.666, 15.181], [6.888, 8.381, 13.084], [4.348, 5.627, 10.857], [0.878, 7.55, 15.852], [5.937, 0.845, 16.421], [1.482, 4.671, 13.791], [9.597, 8.803, 15.932], [3.964, 1.127, 18.061], [5.776, 6.367, 19.726], [7.846, 4.39, 13.758], [8.607, 0.966, 16.206], [0.952, 8.982, 17.682], [2.29, 5.027, 17.893]]}, "notes_on_the_results": {"known_limit": "Where our DFT code holds a lanthanide's 4f shell in the core, it uses pslibrary's PAW files with an added f projector. That projector was set by agreement with VASP, so a repeat in VASP isn't wholly independent. "}, "run_times": ["melt and quench of 2 cells with the learned potential PET-MAD, 64 runs (164 atoms): 3,601 to 6,739 s each on 4 vCPUs (AMD EPYC).", "r²SCAN relaxation in VASP, 128 runs (164 atoms): 1,107 to 6,938 s each on 16 vCPUs (AMD EPYC, Intel Xeon).", "HSE06 single point in VASP, 4 runs (164 atoms): 1,391 to 2,169 s each on 16 vCPUs (AMD EPYC, Intel Xeon)."]}